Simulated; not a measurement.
{"property": "core-level binding energies and their shifts (XPS)", "surface": "bare TiN(100)", "species": "Hhfac (hexafluoroacetylacetone (enol)), adsorbed whole. 2 of its O are each bonded to 1 Ti of the surface; 1 of its C is bonded to 1 Ti of the surface.", "structure_from": "r²SCAN+rVV10 in our DFT code relaxed it, after a search with a learned potential. It's the lowest structure found in which the adsorbate stays whole, but the search also met a lower product of a reaction. In that functional it lies at -3.35 eV from the clean slab and the free adsorbate.", "series": ["Core levels after adsorption of the β-diketones on bare TiN(100), changing the end groups", "Core levels after adsorption of Hhfac on the bare (100) faces of cubic nitrides and carbides, changing the compound", "Core levels after adsorption of Hhfac on the metals, nitrides and oxides that meet in selective deposition, changing the surface"], "slab": "The slab was cut from the bulk crystal, with 4 atomic layers. The lowest 2 are held at the bulk's places. Here its cell has 52 Ti, 52 N, 2 O, 5 C, 6 F and 2 H in all, on 1.16 nm², which makes 0.86 of the added species per nm².", "definition": "A binding energy is the energy that takes one electron out of that atom's core shell, with the other electrons relaxed and the nuclei held, as in the main line of an X-ray photoelectron spectrum (XPS). It counts from the Fermi level. For a shift from a gas, the clean face's work function is added. A shift is this line less the other, so that a positive one is a higher binding energy. Its initial-state part is the change in the depth of the shell's Kohn–Sham level without a hole, and its final-state part is the rest, which is negative where the hole is better screened. Satellites, multiplets and vibrations are left out.", "method": "Plane-wave PAW DFT in VASP 6.6.1, in r²SCAN, RPBE and PBEsol, all on that one structure, with a cutoff of 450 eV, real-space projectors, Gaussian smearing of 0.15 eV, a Γ-centred 3×3 mesh, and the Coulomb kernel cut off across the vacuum. The PAW files are Ti_sv, N_GW, O, C, F and H. Each energy is the difference of two self-consistent total energies, with and without the hole (ΔSCF). The hole is spherical and has no spin, and the rest of the core is frozen. The runs have no spin. The electron goes to the Fermi level. Our own classical correction, for a charge and its mirror image with the calculated dipole, takes out the repulsion of the hole's periodic images. Charges are Bader's, from critic2, and count the hole's own. They're only a rough guide to a shift, since a hole makes its atom's basin swell, and the border between two atoms of one element moves easily. So a species' gain of Bader electrons overstates what the hole draws from the slab, most of all where its atom is bonded to the surface. A bond here is a distance within about 0.4 Å of the sum of two covalent radii.", "scale": "The calculation gives only differences, so each functional is made to match one measured line of each element, which no shift depends on: O 1s at 539.9 eV in H2O gas (as given by Ozaki et al., 2016); C 1s at 290.84 eV in CH4 gas (as given by Wang and Chong, 2025); F 1s at 694.31 eV in HF gas (as given by Beach, 1985); Ti 2p3/2 at 453.8 eV from the Fermi level in titanium (as given by the X-Ray Data Booklet); N 1s at 405.52 eV in NH3 gas (as given by Jana and Herbert, 2023).", "known_errors": "Our lab check was on faces of metals, clean and with atoms or small molecules. r²SCAN missed 19 measured shifts of the substrate's own top atoms by 0.07 eV on average, or 20% of their mean size (RPBE by 0.06 eV and PBEsol by 0.06 eV), and by 0.1 at most, and had the right sign in 15 of the 15 of 0.2 eV or more. It missed 34 binding energies by 0.20 eV on average, or 0.05% (RPBE by 0.26 eV and PBEsol by 0.27 eV), and by 0.7 at most. In a change of those from one species or surface to another it missed by 0.29 eV, or 23% of the changes' mean size. That met our own marks. It had no case like this one, with such a species on this sort of substrate, so these values' errors may be larger. The scale of Ti is set in a metallic crystal, and carries over to other materials less well. On such scales r²SCAN's binding energies of gases were off from measurements by -0.1 to +0.1 eV for Sn, -1.2 to -0.3 eV for Ti, -1.1 to -0.3 eV for Cr, +0.3 to +0.4 eV for Fe and +0.2 to +0.9 eV for Co (at most 0.3%), and no other element was tested. A distance between such a line and another element's has that error too, and shifts between like compounds should be surer. On the molecules by which we chose the PAW files, r²SCAN's shifts differed on average from those of all-electron PySCF, whose whole core relaxes, by 0.03 eV for O (2%; 8 molecules; 0.05 eV in the final-state part alone), 0.05 eV for C (1%; 10 molecules; 0.03 eV in the final-state part alone), 0.03 eV for F (3%; 8 molecules; 0.01 eV in the final-state part alone), 0.09 eV for Ti (3%; 3 molecules; 0.10 eV in the final-state part alone) and 0.04 eV for N (1%; 8 molecules; 0.02 eV in the final-state part alone). In tests on Al, Cu or Ru, a line moved by 0.02 eV on average and 0.07 at most with the holes twice as far apart, at the same coverage (6 holes, in PBEsol); by 0.01 eV on average and 0.02 at most with a finer k-mesh (6 holes, in PBEsol); by 0.04 eV on average and 0.14 at most with a cutoff of 600 eV and exact projectors (6 holes, in r²SCAN). At the top of a tall species the holes' distance moved one by 0.11 eV. No thicker slab of a metal was tested. No shift of a surface species from a free molecule was checked against measurements, and such a one also has the error of the face's vacuum level. The lines are for this coverage, and include the field of the species in the other cells. In three PBEsol tests outside metals, a quarter of the coverage moved a line by 0.14 to 0.37 eV, or 14 to 27% of the species' change to the vacuum level. A line also depends on its structure: bonds 0.02 Å shorter moved one molecule's Hf 4f by 0.22 eV.", "substrate": {"about": "Its own lines are of a hole in a supercell of 128 atoms of the bulk crystal, at the slab's calculated lattice. The scales' crystals have lattices of their own, so even a pure metal's line can differ a little from the one that sets its scale.", "binding_energy_eV": {"Ti 2p3/2": {"r²SCAN": 454.73, "RPBE": 454.75, "PBEsol": 454.76}, "N 1s": {"r²SCAN": 397.22, "RPBE": 397.22, "PBEsol": 397.43}}, "clean_face's_work_function_eV": {"r²SCAN": 2.71, "RPBE": 2.63, "PBEsol": 2.91}, "work_function_with_the_species_in_r²SCAN_eV": 4.09}, "lines": [{"line": "O 1s", "atom": "O1", "which_is": "O in Hhfac, bonded to C, and to Ti of the surface", "atoms_like_it_with_itself": 1, "bond_lengths_ang": {"C": [1.34], "surface Ti": [2.01]}, "hydrogen_bonds": ["accepted from O, 1.91 Å from the H"], "height_over_the_clean_face's_outermost_heavy_atom_ang": 2.0, "binding_energy_eV": {"r²SCAN": 531.57, "RPBE": 531.42, "PBEsol": 531.55}, "shifts": [{"from": "free Hhfac's O bonded to C", "eV": {"RPBE": -4.65, "PBEsol": -4.49}, "initial-state_part_in_r²SCAN_eV": -2.28, "final-state_part_in_r²SCAN_eV": -2.35}], "in_r²SCAN": {"bader_charge_without_and_with_the_hole_e": [-1.22, -0.74], "species'_gain_of_bader_electrons_with_the_hole": 0.49, "correction_for_the_hole's_images_already_included_eV": -0.03}}, {"line": "C 1s", "atom": "C2", "which_is": "C in Hhfac, bonded to 2 C and O, and to Ti of the surface", "atoms_like_it_with_itself": 1, "bond_lengths_ang": {"C": [1.46, 1.5], "O": [1.47], "surface Ti": [2.33]}, "height_over_the_clean_face's_outermost_heavy_atom_ang": 2.1, "binding_energy_eV": {"r²SCAN": 286.0, "RPBE": 285.87, "PBEsol": 285.99}, "shifts": [{"from": "free Hhfac's C bonded to O and 2 C (the one at 294.33 eV in r²SCAN, 1.31, 1.36 and 1.52 Å from its heavy neighbours)", "eV": {"r²SCAN": -5.62, "RPBE": -5.51, "PBEsol": -5.37}, "initial-state_part_in_r²SCAN_eV": -3.25, "final-state_part_in_r²SCAN_eV": -2.37}], "in_r²SCAN": {"bader_charge_without_and_with_the_hole_e": [0.2, -0.58], "species'_gain_of_bader_electrons_with_the_hole": 0.54, "correction_for_the_hole's_images_already_included_eV": -0.05}}, {"line": "F 1s", "atom": "F3", "which_is": "F in Hhfac, bonded to C", "atoms_like_it_with_itself": 6, "bond_lengths_ang": {"C": [1.37]}, "height_over_the_clean_face's_outermost_heavy_atom_ang": 2.7, "binding_energy_eV": {"r²SCAN": 688.14, "RPBE": 687.95, "PBEsol": 687.92}, "shifts": [{"from": "free Hhfac's F bonded to C (the mean of 6 such atoms, at 694.49 eV in r²SCAN, which lie from 694.41 to 694.63)", "eV": {"r²SCAN": -3.64, "RPBE": -3.68, "PBEsol": -3.62}, "initial-state_part_in_r²SCAN_eV": -1.74, "final-state_part_in_r²SCAN_eV": -1.9}], "in_r²SCAN": {"bader_charge_without_and_with_the_hole_e": [-0.68, 0.02], "species'_gain_of_bader_electrons_with_the_hole": 0.36, "range_of_the_like_atoms'_initial-state_shifts_from_this_one_eV": [-0.25, 0.26], "correction_for_the_hole's_images_already_included_eV": -0.11}}, {"line": "O 1s", "atom": "O4", "which_is": "O in Hhfac, bonded to H and C, and to Ti of the surface", "atoms_like_it_with_itself": 1, "bond_lengths_ang": {"H": [0.98], "C": [1.47], "surface Ti": [2.21]}, "hydrogen_bonds": ["donated to O, 1.91 Å from the H"], "height_over_the_clean_face's_outermost_heavy_atom_ang": 2.0, "binding_energy_eV": {"r²SCAN": 533.49, "RPBE": 533.35, "PBEsol": 533.39}, "shifts": [{"from": "free Hhfac's O bonded to H and C", "eV": {"r²SCAN": -4.24, "RPBE": -4.25, "PBEsol": -4.11}, "initial-state_part_in_r²SCAN_eV": -2.02, "final-state_part_in_r²SCAN_eV": -2.22}], "in_r²SCAN": {"bader_charge_without_and_with_the_hole_e": [-1.19, -0.77], "species'_gain_of_bader_electrons_with_the_hole": 0.48, "correction_for_the_hole's_images_already_included_eV": -0.04}}, {"line": "C 1s", "atom": "C5", "which_is": "C in Hhfac, bonded to O and 2 C", "atoms_like_it_with_itself": 1, "bond_lengths_ang": {"O": [1.34], "C": [1.37, 1.52]}, "height_over_the_clean_face's_outermost_heavy_atom_ang": 2.4, "binding_energy_eV": {"r²SCAN": 286.35, "RPBE": 286.16, "PBEsol": 286.29}, "shifts": [{"from": "free Hhfac's C bonded to O and 2 C (the one at 294.47 eV in r²SCAN, 1.23, 1.43 and 1.54 Å from its heavy neighbours)", "eV": {"r²SCAN": -5.41, "RPBE": -5.32, "PBEsol": -5.17}, "initial-state_part_in_r²SCAN_eV": -2.56, "final-state_part_in_r²SCAN_eV": -2.85}], "in_r²SCAN": {"bader_charge_without_and_with_the_hole_e": [0.48, -0.54], "species'_gain_of_bader_electrons_with_the_hole": 0.7, "correction_for_the_hole's_images_already_included_eV": -0.02}}, {"line": "C 1s", "atom": "C6", "which_is": "C in Hhfac, bonded to 3 F and C", "atoms_like_it_with_itself": 2, "bond_lengths_ang": {"F": [1.35, 1.35, 1.37], "C": [1.5]}, "height_over_the_clean_face's_outermost_heavy_atom_ang": 3.1, "binding_energy_eV": {"r²SCAN": 292.21, "RPBE": 291.84, "PBEsol": 291.85}, "shifts": [{"from": "free Hhfac's C bonded to 3 F and C (the one at 299.11 eV in r²SCAN, 1.34, 1.34, 1.34 and 1.52 Å from its heavy neighbours)", "eV": {"r²SCAN": -4.19, "RPBE": -4.22, "PBEsol": -4.14}, "initial-state_part_in_r²SCAN_eV": -2.07, "final-state_part_in_r²SCAN_eV": -2.12}], "in_r²SCAN": {"bader_charge_without_and_with_the_hole_e": [1.77, 0.75], "species'_gain_of_bader_electrons_with_the_hole": 0.55, "range_of_the_like_atoms'_initial-state_shifts_from_this_one_eV": [0.0, 0.29], "correction_for_the_hole's_images_already_included_eV": -0.08}}, {"line": "C 1s", "atom": "C7", "which_is": "C in Hhfac, bonded to H and 2 C", "atoms_like_it_with_itself": 1, "bond_lengths_ang": {"H": [1.08], "C": [1.37, 1.46]}, "height_over_the_clean_face's_outermost_heavy_atom_ang": 2.5, "binding_energy_eV": {"r²SCAN": 284.87, "RPBE": 284.75, "PBEsol": 284.85}, "shifts": [{"from": "free Hhfac's C bonded to H and 2 C", "eV": {"r²SCAN": -4.21, "RPBE": -4.2, "PBEsol": -4.06}, "initial-state_part_in_r²SCAN_eV": -1.51, "final-state_part_in_r²SCAN_eV": -2.7}], "in_r²SCAN": {"bader_charge_without_and_with_the_hole_e": [0.07, -1.24], "species'_gain_of_bader_electrons_with_the_hole": 0.73, "correction_for_the_hole's_images_already_included_eV": -0.02}}, {"line": "Ti 2p3/2", "atom": "Ti8", "which_is": "surface Ti bonded to 5 N, and to O of the species", "atoms_like_it_with_itself": 2, "bond_lengths_ang": {"N": [2.07, 2.11, 2.11, 2.13, 2.13], "species O": [2.21]}, "height_over_the_clean_face's_outermost_heavy_atom_ang": -0.1, "binding_energy_eV": {"r²SCAN": 455.0, "RPBE": 454.98, "PBEsol": 454.97}, "shifts": [{"from": "the substrate's own line", "eV": {"r²SCAN": 0.27, "RPBE": 0.22, "PBEsol": 0.22}, "initial-state_part_in_r²SCAN_eV": 0.35, "final-state_part_in_r²SCAN_eV": -0.08}], "in_r²SCAN": {"bader_charge_without_and_with_the_hole_e": [1.9, 1.53], "range_of_the_like_atoms'_initial-state_shifts_from_this_one_eV": [0.0, 0.3], "correction_for_the_hole's_images_already_included_eV": 0.0}}, {"line": "Ti 2p3/2", "atom": "Ti9", "which_is": "surface Ti bonded to 5 N, and to C of the species", "atoms_like_it_with_itself": 1, "bond_lengths_ang": {"N": [2.12, 2.12, 2.12, 2.12, 2.13], "species C": [2.33]}, "height_over_the_clean_face's_outermost_heavy_atom_ang": 0.0, "binding_energy_eV": {"r²SCAN": 454.95, "RPBE": 454.91, "PBEsol": 454.89}, "shifts": [{"from": "the substrate's own line", "eV": {"r²SCAN": 0.23, "RPBE": 0.15, "PBEsol": 0.13}, "initial-state_part_in_r²SCAN_eV": 0.24, "final-state_part_in_r²SCAN_eV": -0.01}], "in_r²SCAN": {"bader_charge_without_and_with_the_hole_e": [1.87, 1.5], "correction_for_the_hole's_images_already_included_eV": 0.0}}], "agreement_of_the_functionals": {"shifts_whose_sign_they_agree_on": 9, "shifts_whose_sign_they_disagree_on": 0, "their_mean_span": "0.14 eV, or 4% of the shifts' mean size"}, "clean_face's_top_atoms'_binding_energies_in_r²SCAN_eV": ["Ti bonded to 5 N, 0.2 Å deep: 454.80", "Ti bonded to 6 N, 2.2 Å deep: 454.55"], "structure": {"about": "In Å, with z along the outward normal. The atoms with lines are numbered, and the rest of the species and the slab's nearest atoms follow.", "cell_ang": [[10.77, 0.0, 0.0], [0.0, 10.77, 0.0], [0.0, 0.0, 21.0]], "atoms": ["O1 0.00 0.00 0.00", "C2 -2.82 -1.15 0.09", "F3 -4.34 -2.89 0.67", "O4 -1.72 -2.12 0.01", "C5 -1.08 0.67 0.43", "C6 -3.82 -1.70 1.07", "C7 -2.36 0.19 0.49", "Ti8 -1.27 -2.63 -2.09", "Ti9 -3.72 -0.96 -2.04", "F -4.86 -0.85 1.20", "F -3.34 -1.92 2.31", "C -0.76 1.94 1.19", "F 0.13 2.75 0.56", "F -1.85 2.70 1.42", "F -0.21 1.66 2.38", "H -3.10 0.83 0.94", "H -0.92 -1.64 0.32", "Ti 0.40 -0.13 -1.96", "N -1.25 -2.62 -4.15", "N -3.33 -3.06 -2.10", "N -0.84 -4.69 -2.02", "N -3.73 -0.96 -4.16", "N -5.80 -1.38 -2.02", "N -1.65 -0.54 -2.21", "N -4.16 1.11 -2.03", "N 0.82 -2.21 -2.02", "N -0.01 -8.82 -2.11", "Ti -2.08 1.52 -2.13", "Ti -3.32 -3.01 -4.18", "Ti -0.84 -4.68 -4.18", "Ti 0.80 -2.19 -4.16", "Ti -4.14 1.09 -4.17", "Ti -2.91 -5.11 -2.17", "Ti -1.66 -0.55 -4.20", "Ti 1.23 -4.28 -2.16", "Ti -5.38 -3.44 -2.15", "Ti -6.21 0.69 -2.16", "Ti -5.79 -1.38 -4.17", "Ti -0.42 -6.76 -2.16", "N 2.48 -10.49 -2.03", "Ti 2.06 -8.42 -2.17"]}, "run_times": ["the ground state of a slab in VASP, in PBEsol and then RPBE and then r²SCAN (119 atoms): 2,712 s on 16 vCPUs (Intel Xeon).", "a core hole of a slab in VASP, in PBEsol and then RPBE and then r²SCAN, 9 runs (119 atoms): 2,196 to 6,005 s each on 16 vCPUs (AMD EPYC, Intel Xeon)."]}